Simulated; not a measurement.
{"formula": "Na8SiSb4", "space_group": "Fd-3m", "property": "Mössbauer parameters", "of": {"nucleus": "121Sb"}, "method": {"name": "r²SCAN+rVV10", "program": "dft", "known_error": "In our tests its isomer shifts missed 16 measured ones by 0.5 mm/s on average, and its quadrupole couplings missed 83 measured ones of various elements, three of them Sb's, by 10% in the median."}, "notes": ["The parameters are for atoms at rest. Velocities are for the γ ray of 37.13 keV. The coupling is eQVzz, for the ground level's tabulated quadrupole moment Q of −543 mb (Stone, IAEA, INDC(NDS)-0833, 2021).", "The isomer shift is against InSb, from the density at the nucleus by a straight line that is fitted to the measured shifts of 16 sites. In our tests that line put InSb itself at +0.47 mm/s, and not at zero. How well it ranks similar crystals hasn't been tested.", "Spin–orbit coupling is left out, which can move the gradients at and beside Sb. In our tests it moved some heavy elements' by next to nothing, and Bi's in Bi₂Se₃ by over half.", "The remaining notes are on the crystal's structure and ground state.", "With spin–orbit coupling a gap in r²SCAN+rVV10 is usually too narrow, so it needn't be nearer the real one than the gap without."], "caution": "The crystal's structure or ground state is in some doubt; see the notes after the results.", "structure": {"origin_choice": 2, "cell": {"a": 14.468}, "sites": [["Na", "16c", 0, 0, 0], ["Na", "48f", 0.3976, 0.125, 0.125], ["Si", "8a", 0.125, 0.125, 0.125], ["Sb", "32e", 0.2306, 0.2306, 0.2306]], "relaxed_in": "r²SCAN+rVV10", "starting_structure": "a guess, made by putting other elements into another crystal's structure, and relaxing or resizing it with learned potentials"}, "values": {"sites": {"Sb": {"isomer_shift_mm_per_s": 0.93, "quadrupole_coupling_mm_per_s": -14.18, "Vzz_1e21_V_per_m2": 32.3, "asymmetry": 0, "Vzz_axis": "along ⟨111⟩ (towards a neighbouring Si)"}}}, "ground_state": {"method": "r²SCAN+rVV10", "program": "dft", "energy_above_hull_meV_per_atom": 3, "magnetic_order": "none"}, "notes_on_the_results": {"notes": ["By Löwdin's projections, Sb's valence shell holds 1.69 s and 4.42 p electrons, of which the p orbital along the axis of Vzz holds 1.11 electrons, and the two across it 1.65 each on average. These counts move charge from anions to cations, so they compare only between sites with like neighbours, and to about 0.03 electron. In our tests such counts followed large changes of a gradient, but not always those of about 10%. In a few test crystals an s electron was worth about −19 mm/s of shift, and a p electron +1.", "The remaining notes are on the crystal's structure and ground state.", "The ground state's band edges weren't searched for again with spin–orbit coupling, so its gap with that may be too wide.", "In r²SCAN+rVV10, a gap as narrow as this crystal's is often half the real one, or less."]}, "run_times": {"this_property": ["r²SCAN+rVV10 single point with electric field gradients (26 atoms, 4×4×4 k-mesh): 14 s on 16 vCPUs (Intel Xeon).", "r²SCAN+rVV10 single point (26 atoms, 4×4×4 k-mesh): 28 s on 16 vCPUs (Intel Xeon).", "Together these used 11 vCPU-minutes."]}}